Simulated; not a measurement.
{"formula": "K3AgPu2O9", "space_group": "P-3m1", "property": "refractive index and optical absorption", "method": {"name": "r²SCAN by independent particles, moved to HSE06's gap, without excitons, local fields, phonons or spin–orbit coupling", "program": "dft", "known_error": "We have no test on magnets, and in our tests on 54 other crystals with direct gaps over 1.2 eV, it missed the refractive index measured below the gap by 3% on average."}, "notes": ["Spin–orbit coupling, which is left out, splits a partly filled f shell, and may change the gap and this spectrum markedly.", "The onsets share the error of HSE06's gap. We have no test on such magnets, and in our tests on four magnetic dioxides of actinides HSE06 missed the measured gap by 0.3 eV on average.", "The remaining notes are on the crystal's structure and ground state.", "A partly filled 5f shell has several states in r²SCAN, and a calculation can end in one that is up to 0.1 eV per atom above the lowest, with another gap and another ranking of the magnetic orders.", "r²SCAN puts the filled 5f levels of plutonium too high and the empty ones too low, so the real gap may be much wider than r²SCAN's, as it was by 1.5 to 2 eV in our tests of three dioxides.", "With spin–orbit coupling a gap in r²SCAN is usually too narrow, so it needn't be nearer the real one than the gap without.", "r²SCAN can choose the wrong magnetic order, or give one to a crystal that really has none."], "caution": "Some of these results are doubtful; see the notes after them.", "structure": {"cell": {"a": 5.972, "c": 7.392}, "sites": [["K", "1a", 0, 0, 0], ["K", "2d", "1/3", "2/3", 0.35], ["Ag", "1b", 0, 0, 0.5], ["Pu", "2d", "1/3", "2/3", 0.8362], ["O", "3e", 0.5, 0, 0], ["O", "6i", 0.1804, 0.8196, 0.6875]], "relaxed_in": "r²SCAN", "starting_structure": "a calculated one from the Alexandria database"}, "values": {"refractive_index_at_long_wavelengths": 2.53, "electronic_permittivity": 6.41, "refractive_index_at_589_nm": 3.11, "refractive_index_at_589_nm_by_polarisation": {"across c": 3.0, "along c": 3.3}, "birefringence_at_long_wavelengths": 0.05, "birefringence_at_589_nm": 0.299, "abbe_number": null, "onset_of_direct_absorption_at_1_per_μm_eV": 2.12, "onset_above_band_gap_eV": 0.08, "onset_of_direct_absorption_at_10_per_μm_eV": 2.3, "direct_absorption_at_589_nm_per_μm": 0.67, "efficiency_of_an_ideal_solar_cell_0.5_μm_thick_by_direct_absorption_percent": 19.2}, "ground_state": {"method": "r²SCAN", "program": "dft", "energy_above_hull_meV_per_atom": 37, "magnetic_order": "antiferromagnetic"}, "notes_on_the_results": {"notes": ["Every transition is moved up by 1.07 eV, which makes the least direct gap 2.10 eV, as in HSE06. The band gap in HSE06 is 2.04 eV, and without phonons nothing is absorbed between the two.", "The transition across r²SCAN's least direct gap, at A, is weak: its Kane energy 2|p|²/m is 0.05 eV, as a mean over polarisations (0.00 across c and 0.14 along c). Several states lie at each end, and the Kane energy is summed over those at one end. The first transition at that point whose mean Kane energy is 1 eV or more lies 1.93 eV higher.", "Some polarisation reaches 1 per μm at 2.10 eV, and at 2.22 eV all of them do, a spread of 0.13 eV. By axis, it is first reached at 2.22 eV across c and 2.10 eV along c.", "Up to 9 eV, the mean ε₂, smoothed by 0.1 eV, has 5 peaks, of which the lowest in energy and the most prominent are 3.4 at 2.4 eV, 12 at 3.3 eV, 7.4 at 4.3 eV and 3.1 at 8.0 eV.", "Light of 589 nm lies above the direct gap, so the index there is the real part of a complex one, which we haven't tested and which can change fast with the wavelength. The mean index rises by 0.2349 from 656 to 486 nm, for an Abbe number of 9.0, which doesn't count, since the crystal absorbs at or near those wavelengths.", "Sunlight (AM1.5G) offers 13.8 mA/cm² above the band gap of 2.04 eV, of which a film 500 nm thick on a mirror, with no reflection at its front, absorbs 12.0 by direct transitions. With only the radiative loss of a perfect absorber with that gap, a film's efficiency would be 19.2%. That is as uncertain as the absorption near the edge.", "The shift exceeds the gap that it corrects, so the strength of the absorption near the edge is uncertain. Where that absorption is strong, the index is uncertain too, even at long wavelengths. In a magnet one shift for all transitions is crude, and those within an ion's own shell, which colour many such crystals, are missing. With Pu, spin–orbit coupling could lower the edge by anything from almost nothing to about 1.2 eV, and no value from this spectrum is corrected for that. If p, d or f levels of Pu form a band edge, spin–orbit coupling mixes them, which can brighten a weak or forbidden transition, though not one that parity forbids, and can shrink the spread between polarisations. r²SCAN misplaces the f levels of Pu, so the transitions from or to them are unreliable.", "The remaining notes are on the crystal's structure and ground state.", "The ground state's moments on plutonium are the spins alone, without the orbital moments that spin–orbit coupling brings. The real moments on plutonium, and their order, may be quite different, or they may vanish."]}, "run_times": {"this_property": ["HSE06 single point with band energies, 2 runs (15 atoms, 36 k-points, bands at 3 k-points, spin-polarised): 3.0 to 3.5 min each on 16 vCPUs (Intel Xeon).", "PBEsol+U single point, 2 runs (15 atoms, 18 k-points, spin-polarised): 19 to 21 s each on 4 vCPUs (Intel Xeon).", "PBEsol+U search for the lowest filling of the orbitals (15 atoms, 18 k-points, spin-polarised, light settings): 35 s on 4 vCPUs (Intel Xeon).", "r²SCAN single point with independent-particle optics, 2 runs (15 atoms, 240 k-points, spin-polarised): 53 s (1 k-point for the optics, 45 empty bands) and 5.0 min (72 empty bands, k·p interpolation between the k-points) on 16 vCPUs.", "Together these used 3.4 vCPU-hours."]}}